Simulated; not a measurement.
{"formula": "Fe4Al13", "space_group": "C2/m", "property": "sound speeds, the Debye temperature, and rough estimates of the thermal conductivity", "method": {"name": "Christoffel's equation for sound, starting from the crystal as relaxed in BLYP", "program": "dft", "run_in": "BLYP", "by_quantity": ["Debye temperature, longitudinal speed of sound, transverse speed of sound: BLYP, from the elastic constants"], "in_general": "The elastic constants, from strained cells in the ground state's own method, give the speeds and the Debye temperature. Cahill's model gives the conductivity of a glass, and Slack's formula a rough one for the crystal, with no scattering calculated and the anharmonicity guessed from Poisson's ratio. In our test on 51 measured crystals, with r²SCAN's elastic constants, Slack's was typically off by a factor of 2.6, either way. The ground state's own program gives the stresses. Our own scripts fit the elastic constants to them, and apply the published formulas."}, "caution": "Some of these results are doubtful; see the notes after them.", "values": {"longitudinal_sound_speed_of_a_polycrystal_in_km/s": 7.13, "shear_sound_speed_of_a_polycrystal_in_km/s": 4.14, "Debye_mean_of_the_sound_speeds_in_km/s": 4.59, "highest_sound_speed_in_any_direction_in_km/s": 7.48, "lowest_sound_speed_in_any_direction_in_km/s": 3.74, "acoustic_impedance_of_a_polycrystal_in_MRayl": 27.0, "Debye_temperature_from_the_elastic_constants_in_K": 556, "least_lattice_thermal_conductivity_at_300_K_by_Cahill's_model_in_W/(m_K)": 1.16, "lattice_thermal_conductivity_at_300_K_by_Slack's_formula_in_W/(m_K)": null}, "structure": {"cell": {"a": 15.522, "b": 8.141, "c": 12.576, "beta": 107.77}, "sites": [["Fe", "4i", 0.0984, 0, 0.5129], ["Fe", "4i", 0.0986, 0, 0.8776], ["Fe", "4i", 0.408, 0, 0.5101], ["Fe", "4i", 0.4134, 0, 0.1175], ["Fe", "8j", 0.1786, 0.2878, 0.222], ["Al", "2a", 0, 0, 0], ["Al", "4h", 0, 0.2498, 0.5], ["Al", "4i", 0.0231, 0, 0.6703], ["Al", "4i", 0.1761, 0, 0.2187], ["Al", "4i", 0.1989, 0, 0.7288], ["Al", "4i", 0.2572, 0, 0.5288], ["Al", "4i", 0.261, 0, 0.9735], ["Al", "4i", 0.4103, 0, 0.7098], ["Al", "4i", 0.4256, 0, 0.9193], ["Al", "4i", 0.4347, 0, 0.3265], ["Al", "8j", 0.0069, 0.2342, 0.1699], ["Al", "8j", 0.1312, 0.2131, 0.3896], ["Al", "8j", 0.1366, 0.2214, 0.022], ["Al", "8j", 0.1787, 0.2781, 0.8347], ["Al", "8j", 0.1855, 0.2791, 0.611]], "relaxed_in": "BLYP", "starting_structure": "a calculated one from the Materials Project"}, "notes_on_the_results": {"notes": ["Sound, from the elastic constants by the DFT code's BLYP: in a polycrystal 7.13 km/s lengthwise and 4.14 in shear, from a bulk modulus of 106 GPa, a shear modulus of 64.9 GPa and a density of 3.78 g/cm³. Its acoustic impedance is 27.0 MRayl.", "The three waves' speeds in km/s are 7.46, 4.16 and 3.96 along a; 7.32, 4.16 and 3.74 along b; 7.46, 3.97 and 3.77 along c. Over all directions they range from 3.74 to 7.48.", "Debye temperature: 556 K, from a mean speed of 4.59 km/s, which is over the single crystal's directions and weights the slowest waves most.", "Cahill's model gives 1.16 W/(m K) at 300 K for the conductivity that its lattice would have as a glass, which is roughly the least that it could have.", "In BLYP it is a metal, whose electrons carry and scatter heat, so Slack's estimate is left out.", "A strain moves atoms by up to 0.11 Å, so a constant may depend on the strain's size."]}, "run_times": {"this_calculation": ["BLYP relaxation in a fixed cell for the elastic constants, 19 runs (51 atoms, 245 k-points): from 3.3 min (5 steps) to 41 min (7 steps) on 16 vCPUs, summing to 2.6 h.", "BLYP single point for the elastic constants (51 atoms, 245 k-points): 3.5 min on 16 vCPUs (Intel Xeon).", "Together these used 43 vCPU-hours."]}}